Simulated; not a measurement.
{"formula": "HfTa2Ru3", "space_group": "Cmmm", "property": "magnetic ground state among collinear orders", "method": {"name": "r²SCAN", "program": "dft", "known_error": "On metals with no moment on V to Ni or in an f shell in our tests, it told rightly whether a magnet has a net moment or is an antiferromagnet in 4 of 7, gave moments to 7 of 18 that have no magnetic order, and made weak magnets' moments several times too large. Its competing phases and elements may have used any of our builds. Put on one zero, their energies agreed within 0.13 meV per atom in nine of ten, but about one magnetic run in fifty ended in another state."}, "notes": ["The moments are spins alone, and a site's is that within a sphere whose radius is about 0.4 of its atom's shortest bond.", "A label such as Ru1 counts that element's sites, in the structure's order.", "The values with spin–orbit coupling rest on a further run, with no atom moved and the spins started along c. All the others leave it out.", "The polarisation is averaged over about 0.1 eV.", "The magnetic orders were compared without spin–orbit coupling, which is strong on Ru, and can change which is lowest."], "caution": "Some of these results are doubtful; see the notes after them.", "structure": {"cell": {"a": 4.519, "b": 13.54, "c": 3.156}, "sites": [["Hf", "2a", 0, 0, 0], ["Ta", "4i", 0, 0.3316, 0], ["Ru", "2c", 0.5, 0, 0.5], ["Ru", "4j", 0, 0.1693, 0.5]], "relaxed_in": "r²SCAN", "starting_structure": "a calculated one, made by putting other elements into a structure from the Materials Project or the Crystallography Open Database and relaxing it with the learned potential PET-OMat"}, "values": {"magnetic_order": "ferromagnetic", "kind_of_order_is_decided_in_this_method": true, "net_moment_μB_per_formula_unit": 0.95, "magnetisation_T": 0.11, "site_moments_μB": {"Hf": -0.04, "Ru1": 0.28, "Ru2": 0.38}, "spin_polarisation_at_fermi_level_percent": 62, "with_spin_orbit": {"sizes_of_spin_moments_μB": {"Ru": 0.31}, "net_spin_moment_μB_per_formula_unit": 0.85}, "without_it_on_the_same_k_points": {"sizes_of_spin_moments_μB": {"Ru": 0.31}, "net_spin_moment_μB_per_formula_unit": 0.85}, "list_of_orders": [{"order": "parallel spins", "energy_meV_per_magnetic_atom": 0}, {"order": "spins opposed in half of the Ru2–Ru2 pairs at 3.15 Å", "energy_meV_per_magnetic_atom": 6.7}, {"order": "spins opposed in 1/4 of the Ru2–Ru2 pairs at 3.15 Å (0.2 μB on only 2/3 of the Ru)", "energy_meV_per_magnetic_atom": 10.7}, {"order": "no moments", "energy_meV_per_magnetic_atom": 11.7}]}, "ground_state": {"method": "r²SCAN", "program": "dft", "energy_above_hull_meV_per_atom": 70}, "notes_on_the_results": {"notes": ["By their coarse meshes of k-points, the list's energies can be several meV off.", "The crystal's relaxation began in space group Pmma with 12 atoms in the primitive cell, and ended within 0.03 Å of the higher symmetry of space group Cmmm.", "DFT often gives a metal weak moments that the real one lacks, so this one's may not be real.", "This is the lowest state found from 18 collinear starts. The list's distances and energies, per Ru, are from rougher runs with fewer k-points, on the structure relaxed from parallel spins. With the two compared states relaxed and with the full k-points, the best other state lies 6.0 meV per Ru higher."]}}